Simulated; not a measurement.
{"material": "Ag(001) on Ta₂C(01−11) (anti-CdI₂ structure)", "family": "metal films on conducting carbides and nitrides", "design": {"metal": "Ag(001)", "substrate": "Ta2C(01-11)"}, "interface": "Ag(001) on Ta₂C(01−11) (anti-CdI₂ structure)", "metal_structure": "fcc", "model": "A clean film on a clean face, at 0 K. It is strained to a common cell with at least six of its atoms to a layer, and never to a smaller one or a multiple of that, even where the two lattices match, so it usually meets the face at many different sites. The work of adhesion is the work to part them, or twice the metal's surface energy if that is less. The contact angle follows from it by the Young–Dupré equation.", "method": "r²SCAN+rVV10 with PAW at 450 eV, in the DFT code. The learned potential PET-MAD searched for the face's reconstruction and the film's placing, and DFT relaxed the lowest that it found, with the ceramic's lower half held and the film's outer layers rigid. There is no dipole correction. Each material's crystal and surface energy, and an insulator's band edges, were calculated once beforehand, and aren't among this design's timed runs.", "check_against_measurements": {"summary": "The work of adhesion was compared with published wetting, mostly read at second hand (Samsonov 1980, Xiao 1996, Nicholas 1998, Frage 2002, and others). Nearly all is of liquid drops, whose works were divided by 0.78, the median ratio of the liquids' measured tensions to the calculated surface energies. Only six pairs on these crystals were scored, too few for a verdict. Changes between Ag, Cu, Co and Ni on TiN were 0.89 J/m² off, against 1.68 for predicting none. The one change of substrate was 2.7 J/m² off, against a single doubtful angle for Co on ZrN, so the least change is supported only for a change of metal. On TiN and TiC, Ag, Cu, Co and Sn came out 0.5 to 1.2 J/m² too high. Pairs that reacted in the laboratory or were disputed were left out, though some are allowed here, such as Co on TiC. The angle was not scored, and the height is unchecked. Those six are all on the rock salt structure. Two that were found later, Cu on Mo₂C and Ag on Ti₂SnC, were missed by 0.1 and 0.2 J/m². The second was calculated to wet fully, so its value is just twice silver's surface energy. The other structures are unchecked, as are films of Sb, Bi and compounds.", "properties": {"work of adhesion": {"bar": "missed, with an error in a change of 1.30 J/m² where at most 0.45 was allowed, on 4 independent changes where 8 were needed", "least_change_taken_as_resolved": "1.5 J/m²"}}}, "work_of_adhesion_J_per_m2": 2.56, "work_to_part_J_per_m2": 2.56, "work_to_part_before_sides_relax_J_per_m2": 2.83, "work_to_part_by_PET_MAD_J_per_m2": 2.22, "given_back_as_sides_relax_J_per_m2": {"film": 0.17, "ceramic": 0.09}, "contact_angle_degrees": 12, "metal_surface_energy_J_per_m2": 1.29, "ceramic_surface_energy_mean_of_both_faces_J_per_m2": 3.0, "first_layer_above_highest_ceramic_atom_angstrom": 2.16, "first_layer_to_nearest_ceramic_atom": {"Ag–Ta": {"least_angstrom": 2.77, "mean_angstrom": 2.91, "film_atoms": 8, "film_atoms_near_the_least": 7, "near_means_within_angstrom": 0.35}, "Ag–C": {"least_angstrom": 2.32, "mean_angstrom": 2.92, "film_atoms": 8, "film_atoms_near_the_least": 4, "near_means_within_angstrom": 0.35}}, "in_the_top_angstrom_of_a_cell_of_the_bare_face": "1 C and 2 Ta", "area_angstrom2": 69.7, "film_principal_strains": [0.0462, 0.003], "angle_as_laid_between_film_shortest_in_plane_bond_and_face_shortest_repeat_degrees": 13.6, "k_mesh": [5, 2, 1], "crystals": ["Ta₂C is indexed in P-3m1, with a = 3.103 Å, c = 4.933 Å, as DFT relaxed it. It started from the Crystallography Open Database's entry 8101059, which PET-MAD relaxed first."], "structure_relaxed_by_PET_MAD": {"cell_angstrom": [[1.551, 5.617, 0.0], [-10.86, 5.617, 0.0], [0.0, 0.0, 26.738]], "elements": ["Ta", "Ta", "Ta", "Ta", "C", "C", "C", "C", "Ta", "Ta", "Ta", "Ta", "Ta", "Ta", "Ta", "Ta", "C", "C", "C", "C", "Ta", "Ta", "Ta", "Ta", "Ta", "Ta", "Ta", "Ta", "C", "C", "C", "C", "Ta", "Ta", "Ta", "Ta", "Ta", "Ta", "Ta", "Ta", "C", "C", "C", "C", "Ta", "Ta", "Ta", "Ta", "Ag", "Ag", "Ag", "Ag", "Ag", "Ag", "Ag", "Ag", "Ag", "Ag", "Ag", "Ag", "Ag", "Ag", "Ag", "Ag", "Ag", "Ag", "Ag", "Ag", "Ag", "Ag", "Ag", "Ag", "Ag", "Ag", "Ag", "Ag", "Ag", "Ag", "Ag", "Ag"], "positions_angstrom": [[-6.205, 6.671, 5.564], [-3.102, 6.671, 5.564], [-9.308, 6.671, 5.564], [-1.551, 1.054, 5.564], [-7.757, 8.163, 5.5], [-4.654, 8.163, 5.5], [0.0, 2.546, 5.5], [-3.103, 2.546, 5.5], [-7.757, 4.025, 5.847], [-4.654, 4.025, 5.847], [-9.308, 9.642, 5.847], [-1.551, 4.025, 5.847], [-7.757, 7.942, 7.819], [-4.654, 7.942, 7.819], [-0.0, 2.325, 7.819], [-3.103, 2.325, 7.819], [-6.206, 9.474, 7.987], [-4.654, 3.856, 7.987], [-9.308, 9.474, 7.987], [-1.551, 3.856, 7.987], [-9.308, 5.385, 8.174], [-6.206, 5.385, 8.174], [-0.0, 5.385, 8.174], [-3.103, 5.385, 8.174], [-6.206, 9.237, 10.175], [-4.65, 3.626, 10.19], [-9.317, 9.229, 10.188], [-1.558, 3.62, 10.197], [-9.314, 5.139, 10.389], [-6.201, 5.158, 10.37], [-0.002, 5.144, 10.398], [-3.097, 5.158, 10.396], [-7.768, 6.667, 10.499], [-4.645, 6.684, 10.501], [-0.005, 1.048, 10.512], [-1.546, 6.678, 10.513], [-9.317, 4.952, 12.54], [-6.189, 5.017, 12.505], [-0.017, 4.979, 12.561], [-3.112, 5.025, 12.562], [-7.734, 6.483, 12.723], [-4.63, 6.541, 12.74], [0.008, 0.847, 12.738], [-1.537, 6.514, 12.743], [-6.174, 7.986, 12.817], [-3.062, 8.009, 12.868], [-9.288, 7.922, 12.862], [-1.514, 2.342, 12.877], [-1.596, 6.534, 15.13], [-0.962, 9.403, 15.117], [-3.79, 9.87, 15.09], [-6.34, 11.366, 15.028], [-9.386, 11.8, 15.095], [-4.665, 7.117, 15.196], [-5.992, 14.365, 15.102], [-8.927, 14.743, 15.112], [-0.578, 5.009, 17.224], [0.232, 7.784, 17.128], [-2.717, 8.331, 17.149], [-5.626, 9.216, 17.133], [-8.523, 10.1, 17.222], [-1.947, 11.162, 17.165], [-4.832, 12.021, 17.233], [-7.67, 12.882, 17.084], [-1.635, 6.758, 19.2], [-0.859, 9.567, 19.2], [-3.768, 10.269, 19.2], [-6.677, 10.971, 19.2], [-9.586, 11.673, 19.2], [-4.544, 7.46, 19.2], [-5.901, 13.779, 19.2], [-8.81, 14.482, 19.2], [-0.568, 5.003, 21.238], [0.208, 7.811, 21.238], [-2.701, 8.513, 21.238], [-5.61, 9.216, 21.238], [-8.519, 9.918, 21.238], [-1.926, 11.322, 21.238], [-4.834, 12.024, 21.238], [-7.743, 12.726, 21.238]]}, "structure_relaxed_by_DFT": {"cell_angstrom": [[1.551, 5.617, 0.0], [-10.86, 5.617, 0.0], [0.0, 0.0, 26.738]], "elements": ["Ta", "Ta", "Ta", "Ta", "C", "C", "C", "C", "Ta", "Ta", "Ta", "Ta", "Ta", "Ta", "Ta", "Ta", "C", "C", "C", "C", "Ta", "Ta", "Ta", "Ta", "Ta", "Ta", "Ta", "Ta", "C", "C", "C", "C", "Ta", "Ta", "Ta", "Ta", "Ta", "Ta", "Ta", "Ta", "C", "C", "C", "C", "Ta", "Ta", "Ta", "Ta", "Ag", "Ag", "Ag", "Ag", "Ag", "Ag", "Ag", "Ag", "Ag", "Ag", "Ag", "Ag", "Ag", "Ag", "Ag", "Ag", "Ag", "Ag", "Ag", "Ag", "Ag", "Ag", "Ag", "Ag", "Ag", "Ag", "Ag", "Ag", "Ag", "Ag", "Ag", "Ag"], "positions_angstrom": [[-6.205, 6.671, 5.564], [-3.102, 6.671, 5.564], [-9.308, 6.671, 5.564], [-1.551, 1.054, 5.564], [-7.757, 8.163, 5.5], [-4.654, 8.163, 5.5], [0.0, 2.546, 5.5], [-3.103, 2.546, 5.5], [-7.757, 4.025, 5.847], [-4.654, 4.025, 5.847], [-9.308, 9.642, 5.847], [-1.551, 4.025, 5.847], [-7.757, 7.942, 7.819], [-4.654, 7.942, 7.819], [-0.0, 2.325, 7.819], [-3.103, 2.325, 7.819], [-6.206, 9.474, 7.987], [-4.654, 3.856, 7.987], [-9.308, 9.474, 7.987], [-1.551, 3.856, 7.987], [-9.308, 5.385, 8.174], [-6.206, 5.385, 8.174], [0.0, 5.385, 8.174], [-3.103, 5.385, 8.174], [-6.199, 9.246, 10.152], [-4.644, 3.633, 10.163], [-9.313, 9.238, 10.161], [-1.554, 3.628, 10.171], [-9.305, 5.16, 10.346], [-6.194, 5.173, 10.332], [0.0, 5.159, 10.363], [-3.093, 5.171, 10.362], [-7.754, 6.692, 10.49], [-4.64, 6.704, 10.492], [0.001, 1.064, 10.502], [-1.545, 6.695, 10.506], [-9.305, 4.971, 12.487], [-6.181, 5.02, 12.461], [-0.012, 4.987, 12.519], [-3.114, 5.026, 12.521], [-7.733, 6.487, 12.706], [-4.625, 6.531, 12.745], [0.012, 0.844, 12.735], [-1.535, 6.506, 12.74], [-6.17, 7.994, 12.827], [-3.056, 8.02, 12.861], [-9.287, 7.943, 12.839], [-1.506, 2.348, 12.866], [-1.597, 6.496, 15.072], [-1.05, 9.382, 15.05], [-3.882, 9.808, 15.032], [-6.29, 11.516, 14.944], [-9.374, 11.733, 15.038], [-4.655, 7.026, 15.119], [-6.099, 14.595, 14.946], [-9.042, 14.718, 15.032], [-0.601, 4.99, 17.143], [0.21, 7.752, 17.043], [-2.75, 8.32, 17.083], [-5.7, 9.196, 17.025], [-8.574, 10.068, 17.178], [-1.953, 11.15, 17.089], [-4.829, 11.994, 17.16], [-7.68, 12.867, 16.991], [-1.652, 6.744, 19.085], [-0.876, 9.552, 19.085], [-3.785, 10.254, 19.085], [-6.694, 10.957, 19.085], [-9.603, 11.659, 19.085], [-4.561, 7.446, 19.085], [-5.919, 13.765, 19.085], [-8.828, 14.467, 19.085], [-0.586, 4.988, 21.123], [0.19, 7.797, 21.123], [-2.719, 8.499, 21.123], [-5.628, 9.201, 21.123], [-8.537, 9.903, 21.123], [-1.943, 11.308, 21.123], [-4.852, 12.01, 21.123], [-7.761, 12.712, 21.123]]}, "run_times": ["search of a film's placings with PET-MAD (80 atoms): 54 s on 16 vCPUs (Intel Xeon).", "r²SCAN+rVV10 relaxation of a slab, 5 runs (32 to 80 atoms): 31 to 182 s each on 16 vCPUs (AMD EPYC, Intel Xeon)."]}